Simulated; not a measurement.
{"formula": "Li2CdNpF8", "space_group": "I-4", "property": "orbital make-up of the electronic states", "method": {"name": "r²SCAN+U (U = 1 eV on Np), with Löwdin's projections of the states", "program": "dft", "known_error": "We haven't tested it with a U on an f shell, and without a U another choice of orbitals often changes a share by 10 to 60% of itself, and typically moves a centre by 0.1 eV, or by 0.3 for an early metal's d and 0.7 for a metal's p."}, "notes": ["The DFT code projects the states on free atoms' orbitals, made orthogonal by Löwdin's method, and our own script averages over energy, so counts and shares are approximate.", "A shell's centre is the mean energy of the middle 80% of its filled states, over all its element's atoms, and its marks are the means around their 10% and 90% points. Its count includes its share of the bonds, so a formally empty shell has one too.", "What a shell has below the lowest energy that is counted, as in the 2s bands of N, O and F, is left out, so its count can be short.", "In our tests against measurement (in arXiv:1505.05245 and arXiv:2007.11150), r²SCAN put the d states of Zn and Cd 1.6 to 3.2 eV too high.", "Energies are from the valence-band top, and states are counted down to −12 eV, or −17 for Cd 4d. A shell may have gaps between its marks, so its centre is a mean and needn't be a level. Weight in a distant band can pull a mark far out, and the centre too.", "The U lowers the filled states of the shell that it acts on and raises the empty ones, so these figures depend on its size.", "In reality the 5f states of Np are much changed by spin–orbit coupling and by correlation, which are left out, so their figures are only a rough guide.", "The shares of the highest filled and the lowest empty state are means over any states that are degenerate with them. Those within 0.3 eV can differ, since a flatter band nearby can outweigh that state.", "The rest of the states lies in shells that aren't named, such as most elements' outer s, or in no orbital, as between the atoms. Most metals' empty p shells aren't projected on, so their neighbours' counts and shares take in part of that weight.", "The d shell of Np is wide enough to take in part of the neighbours' states, so its weight in the filled states can be too high.", "The remaining notes are on the crystal's structure and ground state.", "The ground state's moments on neptunium are the spins alone, without the orbital moments that spin–orbit coupling brings. The real moments on neptunium, and their order, may be quite different, or they may vanish.", "With spin–orbit coupling a gap in r²SCAN+U is usually too narrow, so it needn't be nearer the real one than the gap without.", "r²SCAN+U can choose the wrong magnetic order, or give one to a crystal that really has none."], "caution": "The crystal's structure or ground state is in some doubt; see the notes after the results.", "structure": {"cell": {"a": 5.184, "c": 10.91}, "sites": [["Li", "2a", 0, 0, 0], ["Li", "2c", 0, 0.5, 0.25], ["Cd", "2b", 0, 0, 0.5], ["Np", "2d", 0, 0.5, 0.75], ["F", "8g", 0.1652, 0.27, 0.9115], ["F", "8g", 0.1709, 0.7738, 0.3329]], "relaxed_in": "r²SCAN+U (U = 1 eV on Np)", "starting_structure": "a calculated one from the Alexandria database"}, "values": {"filled_shells": {"Cd 4d": {"electrons_per_atom": 10.0, "centre_eV": -6.17, "lower_mark_eV": -6.5, "upper_mark_eV": -3.5}, "Np 6d": {"electrons_per_atom": 1.2, "centre_eV": -4.34, "lower_mark_eV": -5.5, "upper_mark_eV": -3.2}, "Np 5f": {"electrons_per_atom": 3.5, "centre_eV": -0.75, "lower_mark_eV": -3.7, "upper_mark_eV": 0.0}, "F 2p": {"electrons_per_atom": 5.6, "centre_eV": -3.3, "lower_mark_eV": -4.9, "upper_mark_eV": -2.3}}, "shares_within_0.3_eV_of_the_valence_band_top_percent": {"Np 5f": 86, "F 2p": 12, "the rest": 1}, "shares_within_0.3_eV_of_the_conduction_band_bottom_percent": {"Np 5f": 94, "F 2p": 5, "the rest": 1}, "shares_of_the_highest_filled_state_percent": {"Np 5f": 82, "F 2p": 16, "Np 6d": 1, "the rest": 1}, "shares_of_the_lowest_empty_state_percent": {"Np 5f": 94, "F 2p": 4, "the rest": 1}, "other_spins_edge_below_the_valence_band_top_eV": 2.08, "other_spins_edge_above_the_conduction_band_bottom_eV": 1.03, "top_and_bottom_have_opposite_spins": false}, "ground_state": {"method": "r²SCAN+U", "program": "dft", "energy_above_hull_meV_per_atom": 8, "magnetic_order": "ferromagnetic", "kind_of_order_is_decided_in_this_method": false}, "notes_on_the_results": {"notes": ["The remaining notes are on the crystal's structure and ground state.", "The magnetic order is undecided, since the lowest states are too close to rank with confidence.", "The electrons with a U may settle in several states, and this is the lowest that a search found in this cell."]}, "run_times": {"this_property": ["r²SCAN+U single point with density of states (12 atoms, 6×6×6 k-mesh, 12×12×12 k-mesh for the density of states, spin-polarised): 99 s on 16 vCPUs (Intel Xeon)."]}}